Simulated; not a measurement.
{"formula": "Bi2AlSe2BrCl4", "space_group": "P-1", "property": "spin–orbit splittings at the band edges", "method": {"name": "r²SCAN with spin–orbit coupling", "program": "dft", "known_error": "In our tests on 11 semiconductors with no atom heavier than tellurium, r²SCAN's split-off energies were typically 5% under the measured ones (in Carrier and Wei, arXiv:cond-mat/0403409), while its gaps are usually too narrow, and its spin splittings have had only one test against measurement (Sakano et al., arXiv:1205.3005)."}, "notes": ["The bands, and so the gap, were made self-consistent with spin–orbit coupling, with no atom moved.", "The crystal has an inversion, which with time reversal keeps every level twofold, so no band's spins are split.", "Coordinates of k are in the reciprocal axes of the conventional cell.", "The remaining notes are on the crystal's structure and ground state.", "Without spin–orbit coupling, the gap in r²SCAN+rVV10 of a compound of Pb, Bi or Po can be far wider than the real one, as it is in PbTe and Bi₂Te₃.", "With spin–orbit coupling a gap in r²SCAN+rVV10 is usually too narrow, so it needn't be nearer the real one than the gap without."], "structure": {"cell": {"a": 6.827, "b": 8.217, "c": 11.319, "alpha": 68.86, "beta": 73.73, "gamma": 72.49}, "sites": [["Bi", "2i", 0.2786, 0.1208, 0.1235], ["Bi", "2i", 0.2788, 0.6133, 0.1309], ["Al", "2i", 0.1646, 0.2285, 0.4624], ["Se", "2i", 0.4316, 0.7103, 0.8652], ["Se", "2i", 0.4392, 0.2104, 0.8562], ["Br", "1a", 0, 0, 0], ["Br", "1c", 0, 0.5, 0], ["Cl", "2i", 0.051, 0.1534, 0.6668], ["Cl", "2i", 0.0604, 0.6487, 0.6618], ["Cl", "2i", 0.3353, 0.9888, 0.4095], ["Cl", "2i", 0.3493, 0.4229, 0.4154]], "relaxed_in": "r²SCAN+rVV10", "starting_structure": "a measured one from the Crystallography Open Database"}, "values": {"r²SCAN_gap_without_the_coupling_eV": 1.49, "r²SCAN_gap_with_the_coupling_eV": 0.81, "valence_top_at": "Γ", "conduction_bottom_at": "near k = (0.5, 0, 0.46)", "valence_spin_splitting_meV": 0, "valence_spin_splitting_coefficient_α_eV_Å": 0, "conduction_spin_splitting_meV": 0, "conduction_spin_splitting_coefficient_α_eV_Å": 0}, "ground_state": {"method": "r²SCAN+rVV10", "program": "dft", "energy_above_hull_meV_per_atom": 0, "magnetic_order": "none"}, "notes_on_the_results": {"notes": ["Without the coupling, the conduction edge at the zone-boundary point k = (0.5, 0, 0.5) has three levels within 1.07 eV. With it, the second pair of levels there lies 1.29 eV higher than the first, and the third 1.72 eV higher. The closest fit to one threefold level has a split-off energy of 1.13 eV. That doesn't count as a value, since levels so far apart may be unrelated, and fit by chance.", "Without the coupling, the valence edge isn't a threefold level that lies clear of the other bands, so it gets no split-off energy."]}, "run_times": {"this_property": ["r²SCAN single point, 2 runs (20 atoms): 11 s (18 k-points) and 60 s (90 k-points) on 4 vCPUs.", "r²SCAN single point with band energies, 3 runs (20 atoms, 18 k-points): from 25 s (bands at 44 k-points) to 2.0 min (bands at 109 k-points) on 4 vCPUs, summing to 3.5 min.", "r²SCAN+SOC single point with band energies (20 atoms, 18 k-points, with a search for the band edges over many further k-points): 37 s on 16 vCPUs (AMD EPYC).", "Together these used 29 vCPU-minutes."]}}